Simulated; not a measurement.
{"formula": "Zr3Co3Ga", "space_group": "Cmcm", "property": "electric field gradients and quadrupole couplings", "method": {"name": "r²SCAN", "program": "dft", "known_error": "In our tests on 74 crystals, 83 quadrupole couplings of various elements lay typically 10% from the measured ones, and within 25% four times in five, though small ones can be far off."}, "notes": ["The gradients are for atoms at rest. Vzz is the tensor's principal value of largest size. A coupling is the size of eQVzz/h, for the isotope's tabulated quadrupole moment Q (Stone, IAEA, INDC(NDS)-0833, 2021). A site's number counts its element's sites in the structure's order.", "The remaining notes are on the crystal's structure and ground state.", "r²SCAN puts the magnetic metals Cr, Fe and Co too low in energy beside many of their compounds, so one that has been made can seem unstable, most of all where that element is among its competing phases."], "caution": "Some of these results are doubtful; see the notes after them.", "structure": {"cell": {"a": 4.003, "b": 9.091, "c": 12.198}, "sites": [["Zr", "4c", 0, 0.0121, 0.25], ["Zr", "8f", 0, 0.298, 0.1052], ["Co", "4c", 0, 0.74, 0.25], ["Co", "8f", 0, 0.4092, 0.5935], ["Ga", "4a", 0, 0, 0]], "relaxed_in": "r²SCAN", "starting_structure": "a calculated one from the Alexandria database"}, "values": {"sites": {"Zr1": {"Vzz_1e21_V_per_m2": -2.34, "asymmetry": 0.89, "isotope": "91Zr", "quadrupole_coupling_size_MHz": 9.95, "highest_NQR_line_MHz": 2.68}, "Zr2": {"Vzz_1e21_V_per_m2": 3.62, "asymmetry": 0.22, "isotope": "91Zr", "quadrupole_coupling_size_MHz": 15.4, "highest_NQR_line_MHz": 4.58}, "Co1": {"Vzz_1e21_V_per_m2": 4.0, "asymmetry": 0.46, "isotope": "59Co", "quadrupole_coupling_size_MHz": 40.7, "highest_NQR_line_MHz": 8.53}, "Co2": {"Vzz_1e21_V_per_m2": 2.75, "asymmetry": 0.13, "isotope": "59Co", "quadrupole_coupling_size_MHz": 27.9, "highest_NQR_line_MHz": 5.97}, "Ga": {"Vzz_1e21_V_per_m2": 10.6, "asymmetry": 0.5, "Vzz_axis": "at 89° to its shortest bond (to Co)", "isotope": "69Ga", "quadrupole_coupling_size_MHz": 43.7, "highest_NQR_line_MHz": 22.7}}}, "ground_state": {"method": "r²SCAN", "program": "dft", "energy_above_hull_meV_per_atom": 86, "magnetic_order": "none"}, "notes_on_the_results": {"notes": ["By Löwdin's projections, Ga's p orbital along the axis of Vzz holds 0.84 electrons, and the two across it 0.94 each on average. These counts move charge from anions to cations, so they compare only between sites with like neighbours, and to about 0.03 electron. In our tests an imbalance of under 0.2 electron followed the gradient poorly.", "At Zr1, Zr2, Co1 and Co2, a coarser mesh of k-points may change the gradient by up to a quarter, or by 0.04 × 10²¹ V/m² where it is small.", "Where the asymmetry is near 1, Vzz's sign and axis say little."]}, "run_times": {"this_property": ["r²SCAN single point with electric field gradients, 2 runs (14 atoms): 16 s (384 k-points) and 31 s (882 k-points) on 16 vCPUs (AMD EPYC).", "r²SCAN single point (14 atoms, 384 k-points): 21 s on 16 vCPUs (AMD EPYC).", "Together these used 18 vCPU-minutes."]}}